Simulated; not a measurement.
{"formula": "UFe3B2", "space_group": "P6/mmm", "property": "surface energy and work function", "of": {"face": "(1 0 -1 0)", "terminations": ["UFe, with B at 1.45 Å beneath it as cut", "B, with 2 Fe at 0.72 Å beneath it as cut"]}, "method": {"name": "r²SCAN on a slab", "program": "dft", "known_error": "In our r²SCAN tests on four faces of Fe and Ni, work functions were 0.25 to 1.0 eV too low, and Fe's mean surface energy matched measurement; other magnets' are untested."}, "notes": ["The slab was started in the crystal's magnetic order, and no other was tried at the face.", "Its f electrons can settle in other orbitals than the crystal's, which isn't checked directly. In our tests that moved a metal's surface energy by about 0.1 J/m², and made an oxide's far too high.", "The surface stress is rough: in our test on one face of a metal, it went from 0.8 to 1.9 N/m with the mesh and the thickness.", "The moments are sizes, for each element's outermost atoms, however deep those lie. Each is within a sphere whose radius is about 0.4 of its atom's shortest bond, so a change in that bond at the face changes the value by that alone.", "The cut breaks 26.6 U–Fe (2.92 Å), 20.0 U–B (2.90 Å), 13.3 Fe–B (2.08 Å) and 13.3 Fe–Fe (2.51 Å) bonds per nm², for the two new faces together.", "The slab's two sides differ, so its energy and stress are their means, and any pair of numbers is in the order of the terminations.", "The slab is bare and stoichiometric. A learned potential (PET-OMat) chose its cut and starting positions, from which r²SCAN relaxed it, with its middle held. A reconstruction may have been missed, and no other thickness was tried.", "The values leave out spin–orbit coupling.", "The remaining notes are on the crystal's structure and ground state.", "r²SCAN puts the magnetic metals Cr, Fe and Co too low in energy beside many of their compounds, so one that has been made can seem unstable, most of all where that element is among its competing phases.", "A partly filled 5f shell has several states in r²SCAN, and a calculation can end in one that is up to 0.1 eV per atom above the lowest, with another gap and another ranking of the magnetic orders. In our tests, r²SCAN's volumes for metals with moments on uranium ran from 4% too small to 7% too large.", "DFT can miss strong correlation in the 5f bands of uranium, so the real states at the Fermi level may be quite different.", "r²SCAN can give a metal moments that are too large, or that the real one lacks, and can choose the wrong order."], "caution": "Some of these results are doubtful; see the notes after them.", "values": {"mean_surface_energy_J_per_m2": 2.43, "work_function_eV": [3.9, 5.0], "mean_tensile_surface_stress_averaged_over_directions_N_per_m": 2.0, "outer_atoms_move_out_from_slab_middle_A": [{"U": -0.15, "Fe": 0.08}, {"B": -0.13}], "moment_within_spheres_of_topmost_atoms_μB": [{"U": 2.23, "Fe": 2.28}, {"U": 2.07, "Fe": 2.17}], "their_moment_within_spheres_in_the_crystal_μB": [{"U": 1.97, "Fe": 1.3}, {"U": 1.97, "Fe": 1.3}]}, "structure": {"cell": {"a": 5.016, "c": 2.997}, "sites": [["U", "1a", 0, 0, 0], ["Fe", "3g", 0.5, 0, 0.5], ["B", "2c", "1/3", "2/3", 0]], "relaxed_in": "r²SCAN", "starting_structure": "a measured one from the Crystallography Open Database", "slab": {"atoms": 18, "thickness_A": 13.0, "surface_cell": {"a": 3.0, "b": 5.02, "gamma": 90.0}}}, "ground_state": {"method": "r²SCAN", "program": "dft", "energy_above_hull_meV_per_atom": 60, "magnetic_order": "ferrimagnetic"}, "notes_on_the_results": {"notes": ["Those differ slightly, which adds to the error of any difference between the runs, and can by itself fail a check.", "The remaining notes are on the crystal's structure and ground state.", "The ground state's moments on uranium are the spins alone, without the orbital moments that spin–orbit coupling brings. The real moments on uranium, and their order, may be quite different, and in many such metals they vanish."]}, "run_times": {"this_property": ["The learned potential PET-OMat, first guess at the structure, which DFT may not use (6 atoms): 8 s on 4 vCPUs (Intel Xeon).", "The learned potential PET-OMat, screening and relaxations of candidate slabs, 4 runs (at most 96 atoms): from 82 s (1 face) to 7.6 min (11 faces) on 16 vCPUs (AMD EPYC), summing to 12 min.", "r²SCAN relaxation in a fixed cell, 4 runs (spin-polarised, cell with vacuum): from 49 s (18 atoms, 104 k-points, 6 steps) to 9.3 min (48 atoms, 40 k-points, 20 steps) on 16 vCPUs (AMD EPYC), summing to 16 min.", "r²SCAN single point, 5 runs (spin-polarised): from 42 s (12 atoms, 1,694 k-points) to 3.4 min (48 atoms, 77 k-points, cell with vacuum) on 16 vCPUs (AMD EPYC), summing to 9.1 min.", "r²SCAN single point, 3 runs (6 atoms, spin-polarised): from 24 s (2,662 k-points) to 96 s (3,458 k-points) on 4 vCPUs, summing to 3.4 min.", "r²SCAN relaxation in a fixed cell (24 atoms, 64 k-points, spin-polarised, cell with vacuum, 6 steps): 3.1 min on 16 vCPUs (AMD EPYC).", "r²SCAN single point (24 atoms, 121 k-points, spin-polarised, cell with vacuum): 2.9 min on 16 vCPUs (AMD EPYC).", "Together these used 12 vCPU-hours.", "These runs were for 5 cuts of its faces together."]}}